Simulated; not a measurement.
{"formula": "InSe", "space_group": "P-6m2", "property": "Pockels effect", "method": {"name": "r²SCAN perturbation theory for χ⁽²⁾, the Raman tensors and the Born charges, and r²SCAN+rVV10 finite displacements for the vibrations at Γ, in a clamped cell at 0 K and at low optical frequency", "program": "The DFT code, with our own scripts for combining those by Veithen, Gonze and Ghosez's formula", "known_error": "In our tests on three crystals whose gaps in r²SCAN are under 1.5 eV, CdSe's r was 0.9 times the measured one, GaAs's 1.4 times, and CuCl's had the wrong sign."}, "notes": ["r is in Voigt's notation, with x along a and z along c. Symmetry gives the entries that aren't listed, and all change sign in the inverted crystal.", "Each largest value is over all polarisations of the light and directions of the field. The field's sense, which isn't given, is the one that makes r positive, and its parts' signs follow that.", "A field E changes the refractive index n by −n³rE/2."], "caution": "Some of these results are doubtful; see the notes after them.", "values": {"largest_r_pm_per_V": 3.17, "largest_n3r_pm_per_V": 63.0, "largest_n3r_over_the_permittivity_along_the_field_pm_per_V": 5.88, "of_the_largest_r": {"light_polarised": "along a", "field": "at θ = 90° from z and φ = 90° from x", "electrons_part_pm_per_V": 2.89, "ions_part_pm_per_V": 0.28, "clamped_permittivity_along_the_field": 10.7, "vibrations_that_give_most": [{"frequency_cm-1": 18, "part_pm_per_V": 0.19, "kinetic_energy": "61% on In and 39% on Se"}, {"frequency_cm-1": 176, "part_pm_per_V": 0.18, "kinetic_energy": "59% on Se and 41% on In"}, {"frequency_cm-1": 178, "part_pm_per_V": -0.09, "kinetic_energy": "61% on Se and 39% on In"}]}, "r_pm_per_V": {"r22": 3.17}, "electrons_parts_pm_per_V": {"r22": 2.89}, "ions_parts_pm_per_V": {"r22": 0.28}, "refractive_indices_for_light_polarised": {"across c": 2.71, "along c": 2.645}}, "structure": {"cell": {"a": 4.019, "c": 16.835}, "sites": [["In", "2g", 0, 0, 0.0827], ["In", "2h", "1/3", "2/3", 0.4173], ["Se", "2g", 0, 0, 0.342], ["Se", "2i", "2/3", "1/3", 0.158]], "relaxed_in": "r²SCAN+rVV10", "starting_structure": "a calculated one from the Materials Project"}, "ground_state": {"method": "r²SCAN+rVV10", "program": "dft", "energy_above_hull_meV_per_atom": 0, "magnetic_order": "none"}, "notes_on_the_results": {"notes": ["The electrons' response keeps r²SCAN's own gap, which is about 0.8 eV on its k-mesh, though a mesh can miss the band edges. The cell is clamped, as above its acoustic resonances, so the part that a piezoelectric strain adds is left out.", "The product n³r is largest for about the same light and field as r.", "The ratio of n³r to the clamped permittivity along the field is largest for about the same light and field as r.", "The k-points, the basis and the real-space grids leave an error of up to about 6% of the largest entry of χ⁽²⁾ or of the Raman tensors. That is the program's own bound, whose part from the k-points was 2 to 25 times the true error in our tests.", "The remaining notes are on the crystal's structure and ground state.", "At its size, the gap in r²SCAN+rVV10 is typically 20 to 40% too narrow, by our tests, and can be under half the real one."]}, "run_times": {"this_property": ["r²SCAN DFPT Raman tensors and χ⁽²⁾ with their ground state (8 atoms, 72 k-points, 576-point k-mesh for the field's response in a reduced basis): 44 min on 16 vCPUs (AMD EPYC).", "r²SCAN DFPT Raman tensors and χ⁽²⁾ with their ground state (8 atoms, 128 k-points, 2,904-point k-mesh for the field's response in a reduced basis): 50 min on 32 vCPUs (Intel Xeon).", "r²SCAN+rVV10 finite-difference Γ-point phonons with their ground state (8 atoms, 243 k-points): 84 s on 16 vCPUs (AMD EPYC).", "r²SCAN DFPT permittivity and Born charges with their ground state (8 atoms, 243 k-points, 2,904-point k-mesh for the field's response in a reduced basis): 12 min on 16 vCPUs (Intel Xeon).", "Together these used 42 vCPU-hours."]}}